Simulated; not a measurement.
{"formula": "LiCrGe2O6", "space_group": "C2/c", "property": "band gap and magnetic moments under pressure", "method": {"name": "r²SCAN+U (U = 1 eV on Cr), from cells of slightly less and more volume with the shape and atoms relaxed, at 0 K", "program": "dft", "known_error": "In our tests of r²SCAN on nine mostly stiff crystals without moments, the gap's dE/d ln V was on average 1.0 eV from the measured one and its dE/dP 7 meV per GPa, though a soft crystal's error per GPa can be many times that, and those tests say nothing of a magnet's slopes."}, "notes": ["The remaining notes are on the crystal's structure and ground state.", "A real form can lie above another if it is made at high pressure or temperature. DFT can also misrank two forms, as r²SCAN puts rutile above anatase, and hcp Co above bcc.", "In our tests on oxides, the gap in r²SCAN with a U missed measured ones by 0.5 eV on average, and was about as often too wide as too narrow.", "r²SCAN+U can choose the wrong magnetic order, or give one to a crystal that really has none."], "caution": "The crystal's structure or ground state is in some doubt; see the notes after the results.", "values": {"gap_slope_with_pressure_meV_per_GPa": 31.9, "gap_slope_with_log_volume_eV": -3.7, "least_direct_gap_slope_with_log_volume_eV": -3.35, "log_moment_slope_with_log_volume": 0.09, "hydrostatic_bulk_modulus_GPa": 116}, "structure": {"cell": {"a": 10.106, "b": 8.607, "c": 5.497, "beta": 111.09}, "sites": [["Li", "4e", 0, 0.2251, 0.25], ["Cr", "4e", 0, 0.5859, 0.25], ["Ge", "8f", 0.2092, 0.0953, 0.7497], ["O", "8f", 0.1039, 0.4094, 0.1415], ["O", "8f", 0.138, 0.0282, 0.4248], ["O", "8f", 0.1414, 0.2802, 0.7077]], "relaxed_in": "r²SCAN+U (U = 1 eV on Cr)", "starting_structure": "a calculated one from the Materials Project"}, "ground_state": {"method": "r²SCAN+U", "program": "dft", "energy_above_hull_meV_per_atom": 43, "band_gap_eV": 3.06, "magnetic_order": "ferromagnetic", "kind_of_order_is_decided_in_this_method": false}, "notes_on_the_results": {"notes": ["With 2% less and more volume (steps of 0.02 in ln V), and the shape and atoms relaxed, in the same magnetic order, the pressure changes by +2.38 and −2.25 GPa, which is a bulk modulus of 116 GPa. Each 1% of volume changes a by 0.26%, b by 0.48% and c by 0.27%, and the angles too.", "The r²SCAN+U gap changes by +73 meV when squeezed and by −74 meV when stretched, so dE/d ln V is −3.70 eV and dE/dP is 31.9 meV per GPa.", "The least direct gap changes by +67 meV when squeezed and by −67 meV when stretched, so its dE/d ln V is −3.35 eV and its dE/dP is 28.9 meV per GPa.", "The integral of the spin density's size, which is 0.32 μB per atom, changes by −0.17% when squeezed and by +0.18% when stretched, so d ln m/d ln V is 0.09. The net moment doesn't change.", "The remaining notes are on the crystal's structure and ground state.", "Another structure of this formula, a measured one (COD 2016855) in space group P2_1/c, lies 14 meV per atom below the crystal.", "The magnetic order is undecided, since the lowest states are too close to rank with confidence.", "The gap depends on the order: in r²SCAN+U and on the same k-points, another state, with opposed spins and no net moment, has a gap that is 0.12 eV wider."]}, "run_times": {"this_property": ["r²SCAN+U relaxation in a fixed cell, 9 runs (20 atoms, 175 k-points, spin-polarised): from 28 s (3 steps) to 57 s (6 steps) on 16 vCPUs (AMD EPYC), summing to 6.5 min.", "r²SCAN+U single point with band energies, 3 runs (20 atoms, 175 k-points, spin-polarised): from 23 s to 29 s (both of those: bands at 63 k-points) on 16 vCPUs (AMD EPYC), summing to 78 s.", "Together these used 2.1 vCPU-hours."]}}